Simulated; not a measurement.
{"formula": "K2PuHfS4", "space_group": "P2/m", "property": "electric field gradients and quadrupole couplings", "method": {"name": "r²SCAN", "program": "dft", "known_error": "In our tests on 74 crystals, none a known magnet or with a U, 83 quadrupole couplings lay typically 10% from the measured ones, but small ones can be far off, and in four salts with nearly degenerate d orbitals Fe's Mössbauer splittings were mostly 1.6 to 3 times too large."}, "notes": ["The gradients are for atoms at rest. Vzz is the tensor's principal value of largest size. A coupling is the size of eQVzz/h, for the isotope's tabulated quadrupole moment Q (Stone, IAEA, INDC(NDS)-0833, 2021). A site's number counts its element's sites in the structure's order.", "Spin–orbit coupling is left out, which can move the gradients at and beside Pu and Hf. In our tests it moved some heavy elements' by next to nothing, and Bi's in Bi₂Se₃ by over half.", "The gradients are those of the magnetic state, whose order, uneven filling of the orbitals or slight distortion can give a site a gradient or an asymmetry that the structure's symmetry forbids. Where it makes a site's atoms differ, the largest is given. An NQR line leaves out the hyperfine field of that order, which would split it.", "The remaining notes are on the crystal's structure and ground state.", "A partly filled 5f shell has several states in r²SCAN, and a calculation can end in one that is up to 0.1 eV per atom above the lowest, with another gap and another ranking of the magnetic orders. In our tests, r²SCAN's volumes for metals with moments on plutonium ran from 6% too small to 10% too large.", "The ground state's moments on plutonium are the spins alone, without the orbital moments that spin–orbit coupling brings. The real moments on plutonium, and their order, may be quite different, and in many such metals they vanish.", "DFT can miss strong correlation in the 5f bands of plutonium, so the real states at the Fermi level may be quite different.", "r²SCAN can give a metal moments that are too large, or that the real one lacks, and can choose the wrong order."], "caution": "Some of these results are doubtful; see the notes after them.", "structure": {"cell": {"a": 6.91, "b": 3.903, "c": 7.641, "beta": 106.8}, "sites": [["K", "1a", 0, 0, 0], ["K", "1e", 0.5, 0.5, 0], ["Pu", "1f", 0, 0.5, 0.5], ["Hf", "1g", 0.5, 0, 0.5], ["S", "2m", 0.2605, 0, 0.7035], ["S", "2n", 0.2878, 0.5, 0.3036]], "relaxed_in": "r²SCAN", "starting_structure": "a calculated one from the Alexandria database"}, "values": {"sites": {"K1": {"Vzz_1e21_V_per_m2": -1.8, "asymmetry": 0.44, "Vzz_axis": "at 43° to its shortest bond (to S)", "isotope": "39K", "quadrupole_coupling_size_MHz": 2.63, "highest_NQR_line_MHz": 1.36}, "K2": {"Vzz_1e21_V_per_m2": -2.57, "asymmetry": 0.32, "Vzz_axis": "at 45° to its shortest bond (to S)", "isotope": "39K", "quadrupole_coupling_size_MHz": 3.74, "highest_NQR_line_MHz": 1.9}, "Pu": {"Vzz_1e21_V_per_m2": null}, "Hf": {"Vzz_1e21_V_per_m2": -8.29, "asymmetry": 0.2, "isotope": "177Hf", "quadrupole_coupling_size_MHz": 675, "highest_NQR_line_MHz": 144}, "S1": {"Vzz_1e21_V_per_m2": 2.82, "asymmetry": 0.16, "isotope": "33S", "quadrupole_coupling_size_MHz": 4.73, "highest_NQR_line_MHz": 2.38}, "S2": {"Vzz_1e21_V_per_m2": -3.26, "asymmetry": 0.45, "isotope": "33S", "quadrupole_coupling_size_MHz": 5.46, "highest_NQR_line_MHz": 2.82}}}, "ground_state": {"method": "r²SCAN", "program": "dft", "energy_above_hull_meV_per_atom": 29, "magnetic_order": "antiferromagnetic", "kind_of_order_is_decided_in_this_method": false}, "notes_on_the_results": {"notes": ["In 10²¹ V/m², Vzz comes out as +26.8 (asymmetry 0.01) at Pu. That isn't given as a value, since the f shell may be partly filled, and this calculation can't be relied on for which of its orbitals are filled.", "At Hf, S1 and S2, a coarser mesh of k-points may change the gradient by up to a quarter, or by 0.04 × 10²¹ V/m² where it is small.", "The remaining notes are on the crystal's structure and ground state.", "The magnetic order is undecided, since the lowest states are too close to rank with confidence.", "Spin–orbit coupling takes the ground state's density of states at the Fermi level from 0.38 to 0.70 per eV per atom. So large a change may come from a sharp peak, and is then unreliable."]}, "run_times": {"this_property": ["r²SCAN single point with electric field gradients, 2 runs (32 atoms, spin-polarised): 3.9 min (64 k-points) and 7.4 min (132 k-points) on 16 vCPUs (Intel Xeon)."]}}